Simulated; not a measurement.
{"formula": "BaLaAuTeS2", "space_group": "Cmcm", "property": "band gap under pressure", "method": {"name": "r²SCAN+rVV10, from cells of slightly less and more volume with the shape and atoms relaxed, at 0 K", "program": "dft", "known_error": "In our tests of r²SCAN on nine mostly stiff crystals without moments, the gap's dE/d ln V was on average 1.0 eV from the measured one and its dE/dP 7 meV per GPa, though a soft crystal's error per GPa can be many times that."}, "notes": ["The slopes leave out spin–orbit coupling, which can change them.", "The remaining notes are on the crystal's structure and ground state.", "The gap in r²SCAN+rVV10 is typically 20 to 30% too narrow, by our tests."], "caution": "Some of these results are doubtful; see the notes after them.", "structure": {"cell": {"a": 4.263, "b": 14.684, "c": 11.426}, "sites": [["Ba", "4c", 0, 0.2158, 0.25], ["La", "4a", 0, 0, 0], ["Au", "4c", 0, 0.5202, 0.25], ["Te", "4c", 0, 0.8991, 0.25], ["S", "8f", 0, 0.3762, 0.5737]], "relaxed_in": "r²SCAN+rVV10", "starting_structure": "a calculated one from the Open Quantum Materials Database"}, "values": {"gap_slope_with_pressure_meV_per_GPa": 43.1, "gap_slope_with_log_volume_eV": -1.64, "least_direct_gap_slope_with_log_volume_eV": -1.69, "hydrostatic_bulk_modulus_GPa": 38.0}, "ground_state": {"method": "r²SCAN+rVV10", "program": "dft", "energy_above_hull_meV_per_atom": 115, "band_gap_eV": 1.31, "band_gap_with_spin_orbit_eV": 1.28, "magnetic_order": "none"}, "notes_on_the_results": {"notes": ["With 2% less and more volume (steps of 0.02 in ln V), and the shape and atoms relaxed, the pressure changes by +0.80 and −0.72 GPa, which is a bulk modulus of 38.0 GPa. Each 1% of volume changes a by 0.17%, b by 0.46% and c by 0.38%.", "The r²SCAN+rVV10 gap changes by +31 meV when squeezed and by −34 meV when stretched, so dE/d ln V is −1.64 eV and dE/dP is 43.1 meV per GPa.", "The least direct gap changes by +32 meV when squeezed and by −35 meV when stretched, so its dE/d ln V is −1.69 eV and its dE/dP is 44.3 meV per GPa.", "In this method a strain lowers the structure's energy, so it is mechanically unstable, and these results are for it with its symmetry kept."]}, "run_times": {"this_property": ["r²SCAN+rVV10 relaxation in a fixed cell, 6 runs (12 atoms, 120 k-points): from 12 s (2 steps) to 37 s (4 steps) on 16 vCPUs (Intel Xeon), summing to 2.3 min.", "r²SCAN+rVV10 single point with band energies, 3 runs (12 atoms, 24 k-points, bands at 56 k-points): 12 to 22 s each on 16 vCPUs (Intel Xeon), summing to 47 s.", "Together these used 49 vCPU-minutes."]}}